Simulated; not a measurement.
{"formula": "Y2NiCoO6", "space_group": "P2_1/c", "property": "magnetic ordering temperature, exchange couplings and magnons", "method": {"name": "r²SCAN linear response, with a classical Monte Carlo", "program": "The DFT code and UppASD 6.0.2"}, "notes": ["The spins are turned slightly, with all the electrons free to relax, and the energy is mapped on E = −Σ J e·e over pairs of unit vectors, so a positive J favours parallel spins.", "The response leaves out the U with which the crystal was relaxed.", "The Curie–Weiss temperature is much rougher than an ordering temperature, and can have the wrong sign where couplings compete.", "A coupling's neighbours are the number of such pairs that an atom of its first site has, on average.", "The remaining notes are on the crystal's structure and ground state.", "In our tests on oxides, the gap in r²SCAN with a U missed measured ones by 0.5 eV on average, and was about as often too wide as too narrow.", "r²SCAN+U can choose the wrong magnetic order, or give one to a crystal that really has none."], "caution": "The crystal's structure or ground state is in some doubt; see the notes after the results.", "structure": {"cell": {"a": 5.192, "b": 5.53, "c": 9.048, "beta": 124.8}, "sites": [["Y", "4e", 0.23, 0.0719, 0.7493], ["Ni", "2a", 0, 0, 0], ["Co", "2d", 0.5, 0, 0.5], ["O", "4e", 0.1529, 0.1886, 0.4501], ["O", "4e", 0.2617, 0.7064, 0.4465], ["O", "4e", 0.3597, 0.0315, 0.2582]], "relaxed_in": "r²SCAN+U (U = 2.4 eV on Ni and 2.3 eV on Co)", "starting_structure": "a calculated one from the Alexandria database"}, "values": {"curie_temperature_K": 234, "mean_field_temperature_K": 318, "curie_weiss_temperature_K": 311, "model_keeps_the_order": true, "magnon_bandwidth_meV": 208, "spin_wave_stiffness_meV_Å2": 280, "exchange_stiffness_pJ_per_m": 3.2, "mean_spins_with_what_they_induce_μB": {"Ni": 1.76, "Co": 1.25}, "chief_couplings": [{"pair": "Ni–Co", "distance_Å": 3.71, "neighbours": 2, "J_meV": 14.7}, {"pair": "Ni–Co", "distance_Å": 3.79, "neighbours": 4, "J_meV": 11.7}, {"pair": "Ni–Ni", "distance_Å": 5.19, "neighbours": 2, "J_meV": 0.8}, {"pair": "Ni–Ni", "distance_Å": 5.31, "neighbours": 4, "J_meV": 0.8}, {"pair": "Ni–Ni", "distance_Å": 5.31, "neighbours": 4, "J_meV": 0.5}, {"pair": "Ni–Ni", "distance_Å": 5.53, "neighbours": 2, "J_meV": 1.5}, {"pair": "Ni–Ni", "distance_Å": 7.43, "neighbours": 2, "J_meV": 1.5}]}, "ground_state": {"method": "r²SCAN+U", "program": "dft", "energy_above_hull_meV_per_atom": 0, "magnetic_order": "ferromagnetic"}, "notes_on_the_results": {"notes": ["In this calculation it is an insulator.", "All of one atom's couplings add up to: Ni +90.9, Co +72.4 meV. The model fades them out between 7 and 14 Å, and each sum is of the faded ones, though the chief couplings are given whole.", "In the model this order is stable against every small turn, so no spiral, canting or other order lies lower.", "The magnons are from linear spin-wave theory without anisotropy. Their stiffness is the geometric mean of three principal values that run from 240 to 340 meV Å².", "The response is on a k-mesh of 140 points, with a smearing of 0.05 eV.", "With the same couplings, quantum spins that all had one S would have mean-field and Curie–Weiss temperatures (S + 1)/S times as large as these classical ones. But the model's moments differ in size, and if the real spins do too, no such factor holds.", "For Cr, Mn, Fe and Ni, r²SCAN's couplings are usually too strong (judging by Alaei et al., arXiv:2504.15764). Classical spins order too low, which partly hides that in the temperature.", "The remaining notes are on the crystal's structure and ground state.", "Learned potentials relaxed some other structures of this formula and put them higher, and DFT didn't calculate them, so one may still be lower."]}, "run_times": {"this_property": ["r²SCAN single point (20 atoms, 72 k-points, spin-polarised, light settings): 16 s on 16 vCPUs (AMD EPYC).", "r²SCAN single point with exchange couplings (20 atoms, 140 k-points, spin-polarised): 10 min on 16 vCPUs (Intel Xeon).", "UppASD, classical Heisenberg Monte Carlo temperature scan with the model's ground state and spin waves (4 spins and 444 couplings per cell, supercells of some thousands of spins): 2.3 min on 2 vCPUs (AMD EPYC).", "Together these used 2.9 vCPU-hours."]}}